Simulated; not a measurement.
{"formula": "ZnRhF6", "space_group": "P-31c", "property": "lattice thermal conductivity", "of": {"temperature_K": 600}, "method": {"name": "the phonons' Boltzmann equation with three-phonon, four-phonon and isotope scattering but none by spins, and wave-like tunnelling between branches, on forces from r²SCAN", "program": "The DFT code, phono3py 4.13 and FourPhonon 1.3, with our own scripts for the force constants", "known_error": "Our test against measurement left out runs that failed such a check."}, "notes": ["The crystal is taken as perfectly ordered, and any mixing of its elements on one kind of site, as in a solid solution, would usually lower the conductivity, and greatly if their masses differ widely.", "The forces are those of the antiferromagnetic state that was calculated, at 0 K. Heat that the spins carry is left out, and so is their scattering of phonons. That scattering would lower the lattice's part, above all where the spins are disordered. In our test at 300 K, MnF₂, MnO and MnTe, and NiO and Fe₂O₃ with a U, came out at 0.7 to 1.4 times their measured conductivities, but Cr₂O₃ at 3.4 times.", "Wavevectors q are in the reciprocal axes of the conventional cell.", "The remaining notes are on the crystal's structure and ground state.", "r²SCAN can choose the wrong magnetic order, or give one to a crystal that really has none."], "caution": "Some of these results are doubtful; see the notes after them.", "values": {"conductivity_W_per_m_K": null}, "structure": {"cell": {"a": 4.905, "c": 9.239}, "sites": [["Zn", "2c", "1/3", "2/3", 0.25], ["Rh", "2b", 0, 0, 0], ["F", "12i", 0.0113, 0.3227, 0.1218]], "relaxed_in": "r²SCAN", "starting_structure": "a calculated one from the Alexandria database"}, "ground_state": {"method": "r²SCAN", "program": "dft", "energy_above_hull_meV_per_atom": 6, "magnetic_order": "antiferromagnetic"}, "notes_on_the_results": {"notes": ["The conductivity isn't settled, since the fitted force constants miss the cubic forces by 29.9%, where the limit is 25%. That is a failure of the fit, which in a magnet or a metal can come of the electrons changing their state as the atoms move.", "Its phonons' widths are on average 9.4% of their frequencies, where we trust this perturbation theory only up to 8%. The solution itself came to 1.97 W/(m K), as a mean over directions. That and the figures below may be far off, and count as no values. In our tests, crystals that were too anharmonic mostly came out at 0.4 to 0.9 times their measured conductivities, but CuI at 4 times. The force constants were fitted to the forces in 84 randomly displaced supercells, with Born charges found by perturbation theory with PBEsol+U, on the crystal as relaxed in that, with a U of 3.5 eV on Rh.", "By direction, the solution came to 1.65 W/(m K) in the plane of a and b, and 2.61 along c.", "The heat capacity is 3.28 MJ/(m³ K). In displacements as large as classical thermal motion's, the cubic forces are 27% of the harmonic ones. The strongest bonds set that figure, which says little of a loosely held atom. Over all the modes, most of which carry little heat, the phonons' widths are on average 9.4% of their frequencies. Four-phonon collisions make 18% of the scattering of those that carry the heat.", "Half of the heat is carried by phonons below 61 cm⁻¹, and nine tenths below 250, in a spectrum that reaches 652. Half is carried by free paths of over 5.1 nm, in modes that hold 1.6% of the heat capacity. Half is carried by phonons that are faster than 2.2 km/s, and half by those that live longer than 2.3 ps. These medians follow whichever modes still carry the heat, so more scattering can raise them.", "By frequency, in steps of 50 cm⁻¹ from zero, the shares of the heat are 41, 36, 7, 4, 3, 2, 1, 1 and 2%, with 4% above 450. By branch, counted from the lowest at each wavevector, the first 6 carry 25, 17, 23, 5, 6 and 3%, and the other 42 together 21%.", "These are the 8 modes with the largest shares of the heat on this mesh of 405 wavevectors, each with its number of equivalent wavevectors, its frequency, speed and lifetime, and their joint share: branch 3 at q = (1/9, 0, 0), ×6, 33 cm⁻¹, 3.6 km/s, 9.2 ps, 5.7%; branch 1 at q = (1/9, 0, 1/5), ×12, 25 cm⁻¹, 2.2 km/s, 14 ps, 5.1%; branch 3 at q = (1/9, 0, 1/5), ×12, 50 cm⁻¹, 4.2 km/s, 2.7 ps, 3.7%; branch 3 at q = (0, 0, 1/5), ×2, 34 cm⁻¹, 4.5 km/s, 12 ps, 3.4%; branch 2 at q = (1/9, 0, 1/5), ×12, 27 cm⁻¹, 2.6 km/s, 5.3 ps, 2.7%; branch 1 at q = (1/9, 0, 0), ×6, 18 cm⁻¹, 2.1 km/s, 13 ps, 2.7%; branch 1 at q = (1/9, 0, 2/5), ×12, 41 cm⁻¹, 2.6 km/s, 5.0 ps, 2.0%; branch 2 at q = (1/9, 0, 0), ×6, 23 cm⁻¹, 2.6 km/s, 5.1 ps, 1.6%. The modes nearest Γ also stand for the longer waves that the mesh misses, so their shares, and those of the lowest frequencies, depend on the mesh. The four-phonon rates are sampled at random, so the lifetime and share of a mode that is scattered mostly that way can be far off.", "It would be 15% higher without four-phonon scattering, the same with one isotope of each element, and the same by relaxation times. Tunnelling between modes gives 34% of it, or 0.67 W/(m K), which is left out of the shares of the heat above. Our own correction for the longest sound waves, which phono3py's mesh samples poorly, gives 8% of the conductivity. In grains of 100 nm, whose walls scatter every phonon, it is 1.84 W/(m K), or 93% as much. That includes 0.67 W/(m K) of tunnelling, which was calculated again with the walls' scattering added to the modes' widths. Of the heat in those grains, tunnelling aside, half is carried below 65 cm⁻¹ and nine tenths below 271, and the lowest three branches carry 61%. With tunnelling, the conductivity within such a grain is 1.53 W/(m K) along a, 1.53 along b and 2.44 along c. Tunnelling isn't calculated again for the mean values without four-phonon scattering and with one isotope of each element, but is held at 0.67 W/(m K).", "By the fitted force constants, the lowest optical mode at Γ is 93 cm⁻¹, moving the atoms mostly perpendicular to c, with 52% of its kinetic energy on F and 48% on Rh; and the lowest mode of the waves that double the cell, at A, is 50 cm⁻¹, moving the atoms mostly perpendicular to c, with 44% of its kinetic energy on F, 35% on Rh and 21% on Zn. A mode can be low because its atoms are heavy, so these shares needn't show which atom is held most loosely.", "At 600 K its phonons are strongly damped. Heat then also shifts their frequencies, which is left out, and can change the value by a third or more.", "A separate calculation of its harmonic spectrum, by frozen waves, found no imaginary mode at its own wavevectors.", "The remaining notes are on the crystal's structure and ground state.", "The crystal lies 6 meV per atom above another structure of this formula, one from the Materials Project in space group R-3.", "Without a U, the gap in r²SCAN of a compound with moments on an open d shell can be several times too narrow.", "The ground state leaves out spin–orbit coupling, which is strong on Rh, and can change or remove the moments, and with them the order and any gap."]}, "run_times": {"this_property": ["Drawing of randomly displaced supercells: 2 s on 4 vCPUs (AMD EPYC).", "r²SCAN single point, 88 runs (spin-polarised): from 46 s (48 atoms, 30 k-points) to 11 min (80 atoms, 30 k-points) on 16 vCPUs, summing to 5.9 h.", "PBEsol+U single point, 4 runs (16 atoms, spin-polarised): from 5 s to 13 s (both of those: 75 k-points) on 4 vCPUs, summing to 40 s.", "PBEsol+U single point (16 atoms, 256 k-points, spin-polarised): 15 s on 16 vCPUs (Intel Xeon).", "PBEsol+U search for the lowest filling of the orbitals, 2 runs (16 atoms, 18 k-points, spin-polarised, light settings): 7 to 18 s each on 4 vCPUs (AMD EPYC).", "PBEsol+U relaxation (16 atoms, 75 k-points, spin-polarised, 5 steps): 10 s on 16 vCPUs (Intel Xeon).", "PBEsol+U single point with band energies, 2 runs (16 atoms, 256 k-points, spin-polarised): 13 s (bands at 19 k-points) and 19 s (bands at 71 k-points) on 16 vCPUs (Intel Xeon).", "PBEsol+U DFPT permittivity and Born charges with their ground state (16 atoms, 150 k-points, further k-points of its own for the field's response, spin-polarised): 78 s on 16 vCPUs (Intel Xeon).", "phono3py and FourPhonon, phonon Boltzmann transport with three-phonon scattering and randomly sampled four-phonon processes, after a fit of force constants to given forces (16 atoms, 405 three-phonon q-points): 3.6 min on 16 vCPUs (AMD EPYC).", "Together these used 96 vCPU-hours."]}}